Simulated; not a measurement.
{"formula": "ZrCu2Ga2", "space_group": "I4/mmm", "property": "relaxed structure and formation energy", "method": {"name": "r²SCAN", "program": "dft", "known_error": "On alloys and other crystals with few anions or none in our tests, it missed measured formation enthalpies by 0.05 eV per atom and volumes by 1.5% on average. Its competing phases and elements may have used any of our builds. Put on one zero, their energies agreed within 0.13 meV per atom in nine of ten, but about one magnetic run in fifty ended in another state."}, "notes": ["A learned potential took the relaxation's first steps, and DFT finished it. No distortion of lower symmetry was looked for, except any that an order of spins or orbitals brings, so the crystal may be unstable against one.", "The hull is built from a list of measured and predicted phases of these elements, in the same method. Most of those were relaxed by a learned potential and then loosely by DFT, which in a few left the potential's cell as it was.", "In our tests the cohesive energies of 22 transition metals missed by 0.4 eV per atom on average, and a compound carries its elements' errors in proportion.", "The states at the Fermi level are averaged over about 0.1 eV.", "The formation energy is relative to ω-Zr (lower in r²SCAN than its usual form), fcc Cu and α-Ga.", "Our list of phases has no other structure of this formula, so none was compared."], "values": {"formation_energy_eV_per_atom": -0.359, "energy_above_hull_meV_per_atom": 45, "cohesive_energy_eV_per_atom": 4.19, "band_gap_eV": 0.0, "states_at_fermi_level_per_eV_per_atom": 0.37, "unenhanced_sommerfeld_coefficient_mJ_per_K2_per_mol_of_atoms": 0.86, "density_g_per_cm3": 7.73, "volume_Å3_per_atom": 15.37, "magnetic_order": "none", "dimensions_of_bonding": 3, "is_polar": false, "nearest_neighbours_Å": {"Ga–Ga": 2.36, "Cu–Ga": 2.38, "Zr–Ga": 2.98}, "neighbours": {"Zr": "8 Ga at 2.98 Å and 8 Cu at 3.22 Å", "Cu": "4 Ga at 2.38 Å, 4 Cu at 2.73 Å and 4 Zr at 3.22 Å [distorted cuboctahedron]", "Ga": "1 Ga at 2.36 Å, 4 Cu at 2.38 Å and 4 Zr at 2.98 Å"}, "shortest_distances_of_other_pairs_Å": {"Zr–Zr": 3.87}, "lowest_mixture_of_other_formulas": [{"formula": "Zr3Cu4Ga4", "space_group": "Immm", "share_of_atoms": 0.629, "formation_energy_eV_per_atom": -0.483, "structure_is_from": "Alexandria"}, {"formula": "ZrCu6Ga6", "space_group": "Immm", "share_of_atoms": 0.371, "formation_energy_eV_per_atom": -0.271, "structure_is_from": "Alexandria"}], "energy_above_that_mixture_meV_per_atom": 45}, "structure": {"cell": {"a": 3.866, "c": 10.286}, "sites": [["Zr", "2a", 0, 0, 0], ["Cu", "4d", 0, 0.5, 0.25], ["Ga", "4e", 0, 0, 0.3852]], "relaxed_in": "r²SCAN", "before_relaxation": {"source": "a calculated one from the Alexandria database", "space_group": "I4/mmm", "cell": {"a": 3.876, "c": 10.524}, "sites": [["Zr", "2a", 0, 0, 0], ["Cu", "4d", 0, 0.5, 0.25], ["Ga", "4e", 0, 0, 0.3868]]}}, "notes_on_the_results": {"notes": ["No lower state came from starting with parallel or opposed spins."]}, "run_times": {"relaxation_and_ground_state": ["The learned potential PET-MAD, first guess at the structure, which DFT may not use (5 atoms): 17 s on 4 vCPUs (Intel Xeon).", "r²SCAN single point, 9 runs: from 5 s (5 atoms, 400 k-points, light settings) to 18 s (10 atoms, 200 k-points, spin-polarised, light settings) on 4 vCPUs (AMD EPYC), summing to 84 s.", "r²SCAN single point (10 atoms, 288 k-points, spin-polarised, light settings): 11 s on 16 vCPUs (AMD EPYC).", "r²SCAN relaxation (5 atoms, 512 k-points, 6 steps): 16 s on 4 vCPUs (AMD EPYC).", "r²SCAN single point with band energies (5 atoms, 576 k-points, bands at 284 k-points): 11 s on 4 vCPUs (AMD EPYC).", "Together these used 11 vCPU-minutes."]}}